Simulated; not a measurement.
{"formula": "CdP2", "space_group": "Pna2_1", "property": "vacancy", "of": {"defect": "P vacancy", "site": ["P", "4a", 0.0065, 0.7259, 0.1488], "charge": 0}, "method": {"name": "r²SCAN supercell, relaxed in a fixed cell", "program": "dft", "known_error": "In 25 pure metals the vacancy's energy was 0.3 eV from the measured one on average and up to 1.1 eV off, and five vacancies other than O's in compounds with a gap were 0.2 to 1.1 eV too low; no alloy or metallic compound was checked, and of magnetic compounds only two oxides, whose O vacancies were 0.3 and 0.9 eV too high."}, "notes": ["It is in a supercell of 72 atoms that repeats every 10.9 Å.", "In the compound the chemical potential of P is at most its element's, and wherever it is lower, the vacancy costs less by as much.", "Only the neutral defect was calculated, though in a crystal with a gap a charged one may cost less.", "An element's sites are numbered in the order in which the structure lists them.", "The remaining notes are on the crystal's structure and ground state.", "The gap in r²SCAN is typically 20 to 30% too narrow, by our tests."], "structure": {"cell": {"a": 9.932, "b": 5.434, "c": 5.202}, "sites": [["Cd", "4a", 0.1521, 0.101, 0], ["P", "4a", 0.0065, 0.7259, 0.1488], ["P", "4a", 0.1201, 0.441, 0.3456]], "relaxed_in": "r²SCAN", "starting_structure": "a measured one from the Crystallography Open Database"}, "values": {"formation_energy_with_its_atom_put_in_its_element_eV": 2.34, "the_same_with_no_atom_moved_eV": 2.68, "element_as": "black P (space group Cmce; measured enthalpies start from red P or else from white P, which lies higher)", "change_of_net_moment_muB": 1.0}, "ground_state": {"method": "r²SCAN", "program": "dft", "energy_above_hull_meV_per_atom": 0, "magnetic_order": "none"}, "notes_on_the_results": {"notes": ["Of the sites that DFT relaxed, the cheapest is P1.", "Relaxing moves the nearest atoms: 2 P by 0.14 to 0.35 Å inwards; 1 Cd by 0.20 Å outwards.", "The crystal's gap in r²SCAN is 1.63 eV, and the vacancy leaves 1.0 electrons in it, about 0.4 eV above the valence band, and 1.0 empty states in it, about 0.9 eV above the valence band.", "A learned potential (PET-OMat) gave DFT its first guesses, and found no other low minimum by pushing the atoms around this vacancy. From the undistorted crystal, DFT reached the same energy. Also relaxed: P2, 0.25 eV higher (its largest move is Cd's 0.40 Å and its highest filled level lies about 0.4 eV above the valence band)."]}, "run_times": {"this_property": ["The learned potential PET-OMat, relaxations of a supercell with a vacancy (71 atoms, 2 defect positions): 54 s on 16 vCPUs (AMD EPYC).", "r²SCAN relaxation in a fixed cell, 9 runs (4 k-points): from 2.5 min (72 atoms, 4 steps) to 7.0 min (71 atoms, 6 steps) on 16 vCPUs, summing to 40 min.", "r²SCAN single point, 11 runs (71 atoms, spin-polarised): from 70 s (4 k-points) to 10 min (16 k-points) on 16 vCPUs, summing to 28 min.", "r²SCAN single point, 2 runs (12 atoms): 8 s (24 k-points) and 18 s (96 k-points) on 4 vCPUs (Intel Xeon).", "Together these used 18 vCPU-hours.", "Its runs, timed or not, include those on the perfect crystal, but not any shared ones behind its element's energy."]}}